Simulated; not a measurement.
{"property": "hyperfine couplings of a paramagnetic defect, as ESR and ENDOR would see them", "host": "rutile GeO₂", "formula": "GeO2", "defect": "F on a site of O next to N on a site of O", "symbol": "F_O–N_O", "charge": 1, "spin_S": "1/2", "method": "Every coupling is calculated by DFT, and not measured, in the plane-wave PAW program VASP 6.6.1 (a patched build), with the tensors as in Szász, Hornos, Marsman and Gali (Phys. Rev. B 88, 075202). Each is under its method's name: the screened hybrid HSE06; DD-PBE0, an unscreened hybrid with a share of 1/ε∞ = 0.249 of exact exchange (with ε∞ from r²SCAN in our DFT code); the meta-GGA r²SCAN; or the GGA PBEsol. With less exact exchange a trapped carrier tends to spread further. The cell has 144 sites, on r²SCAN's lattice from our DFT code, with the Γ point alone, a cutoff of 400 eV and the PAW files F, Ge_d_GW, N and O. The starting structure and the spin came from an earlier search over sites, shapes and spins, in r²SCAN and HSE06 in our DFT code. HSE06 relaxed it at that spin, aiming at forces under 0.05 eV/Å. Each method was then made self-consistent at that one structure and spin, from HSE06's orbitals. The contact term includes VASP's perturbative term for the core's polarisation at F, N and O, which VASP finds with a GGA's potential in every method. It leaves out the frozen core's polarisation at Ge. The calculation is scalar-relativistic, with no spin–orbit coupling, and so has no g shift and no orbital term. It has no vibrations either. Nuclear spins, moments and abundances are from EasySpin's table, after Stone (IAEA INDC(NDS)-0658 and 0650).", "lab_check": "For nuclei other than transition-metal guests' own, the method passed its check against 73 measured couplings of 45 centres: HSE06's median error in a coupling's size was 7%, with 65 within 30%. DD-PBE0's was 7%, r²SCAN's 10% and PBEsol's 19%. HSE06's median error in 16 measured quadrupole couplings' sizes was 8%, and 58 of 71 centres had the point group of their source's model. Signs weren't checked, and many of the measured values were read from abstracts or from others' tables. Another 8 measured centres have no finished calculation.", "known_error": "In tests in HSE06 on a few centres, the largest coupling of the atom with the most spin changed by up to 7% in a cell twice as large (5 centres, in SiC, AlN, Si₃N₄ and HfO₂), by up to 3% with a higher cutoff and finer grids (9 centres), and by under 1% when relaxed further (10). In the first two of those tests, weaker couplings changed by up to 11% and 6%. All of those were at the Γ point. For five more centres in smaller cells of InGaZnO₄, In₂O₃ and ZnO, three of them at a mean-value point, the higher cutoff and finer grids changed none by over 4%. In narrower gaps the spin reaches further, and the errors are larger: for Se⁺ in Si, in PBEsol, 512 sites on a mesh changed the nearest Si's coupling by about 20%, and a weaker one by over a factor of two. Each PAW file was tested on a few small radicals or free ions, against all-electron X2C in PySCF in the same functional, with the coupling's operator by our own code. Each isotope below has VASP's error in a for the worst test with s-like spin, and for the worst with pure p or d spin, whose a comes from polarisation alone, where there was such a test. Those errors are percentages of the all-electron HSE06 value, and a positive one lies on the side away from zero. With p or d spin, much of r²SCAN's and PBEsol's difference from HSE06 in a is this error in the core's treatment, so b and the atoms' spins compare the functionals more fairly. The field gradients weren't tested in that way. Quadrupole couplings of B, Zn, Ga, Ge and In may be somewhat off. Searching 61 defects again, with three times the random moves, found a lower state at 7 of their 183 stable charges (4%).", "definitions": "Couplings are for H = S·A·I, with the state's whole spin S, and include the sign of the isotope's magnetic moment. The isotropic part a is the contact term. The axial part b is half of the dipolar principal value of largest size, so an axial tensor has a + 2b along its axis and a − b across it. At g = 2, 28.0 MHz splits a line by 1 mT. Vzz is the electric field gradient's principal value of largest size, and η is |Vxx − Vyy|/|Vzz|. In the methods other than HSE06, b and Vzz are from the principal values whose axes lie nearest to HSE06's. An atom's spin is the net spin, in electrons, of all the space that is nearer to it than to any other atom, so a vacancy's is shared among its neighbours. The parts by angular momentum are those within its PAW sphere, which misses much of a diffuse orbital and can take in some of a neighbour's. Places are in Å from the defect's middle. They and the axes are in the Cartesian frame of the primitive cell below. A small v is a vacancy.", "structure_in_HSE06": {"in_words": "One F lies on a 3-fold site of O, with 3 Ge at 2.01 to 2.07 Å and 1 N at 2.46 Å. One N lies on a 3-fold site of O, with 3 Ge at 1.89 to 1.97 Å and 1 F at 2.46 Å. Those two atoms are 2.46 Å apart.", "atoms_as_element_x_y_z_spin": ["F 0.87 -0.87 0.00 0.00", "N -0.87 0.87 0.00 0.89", "Ge -0.10 0.10 -1.54 -0.01", "Ge -0.10 0.10 1.54 -0.01", "Ge -2.26 2.26 0.00 -0.01", "Ge 2.29 -2.29 0.00 0.00", "O 1.33 -3.02 -1.42 0.00", "O 3.02 -1.33 -1.42 0.00", "O 1.33 -3.02 1.42 0.00", "O 3.02 -1.33 1.42 0.00"]}, "spin_on_all_atoms_by_element": {"HSE06": {"F": 0.0, "Ge": -0.02, "N": 0.9, "O": 0.13}, "DD-PBE0": {"F": 0.0, "Ge": -0.02, "N": 0.9, "O": 0.13}, "r²SCAN": {"F": 0.0, "Ge": -0.03, "N": 0.87, "O": 0.16}, "PBEsol": {"F": 0.0, "Ge": -0.02, "N": 0.77, "O": 0.25}}, "isotopes": {"¹⁴N": {"I": "1", "γ/2π_MHz/T": 3.078, "Q_barn": 0.02044, "natural_abundance_percent": 99.632, "tests_on_radicals": {"with s-like spin": {"all_electron_a_in_HSE06_MHz": 127, "VASP's_error_percent": {"HSE06": 2, "r²SCAN": 13, "PBEsol": 5}}, "with pure p spin": {"all_electron_a_in_HSE06_MHz": 26.2, "VASP's_error_percent": {"HSE06": 6, "r²SCAN": 67, "PBEsol": 22}}, "VASP's_error_in_b_in_HSE06_percent": 3}}, "¹⁹F": {"I": "1/2", "γ/2π_MHz/T": 40.078, "natural_abundance_percent": 100.0, "tests_on_radicals": {"with s-like spin": {"all_electron_a_in_HSE06_MHz": 999, "VASP's_error_percent": {"HSE06": -1, "r²SCAN": 7, "PBEsol": 0}}, "with pure p spin": {"all_electron_a_in_HSE06_MHz": 153, "VASP's_error_percent": {"HSE06": 32, "r²SCAN": 205, "PBEsol": 59}}, "VASP's_error_in_b_in_HSE06_percent": 1}}, "⁷³Ge": {"I": "9/2", "γ/2π_MHz/T": -1.49, "Q_barn": -0.19, "natural_abundance_percent": 7.73, "tests_on_radicals": {"with s-like spin": {"all_electron_a_in_HSE06_MHz": -209, "VASP's_error_percent": {"HSE06": -3, "r²SCAN": -4, "PBEsol": 0}}, "with pure p spin": {"all_electron_a_in_HSE06_MHz": -60.2, "VASP's_error_percent": {"HSE06": -12, "r²SCAN": -18, "PBEsol": 1}}, "VASP's_error_in_b_in_HSE06_percent": -1}}, "¹⁷O": {"I": "5/2", "γ/2π_MHz/T": -5.774, "Q_barn": -0.0256, "natural_abundance_percent": 0.038, "tests_on_radicals": {"with s-like spin": {"all_electron_a_in_HSE06_MHz": -275, "VASP's_error_percent": {"HSE06": 3, "r²SCAN": 15, "PBEsol": 6}}, "with pure p spin": {"all_electron_a_in_HSE06_MHz": -58.8, "VASP's_error_percent": {"HSE06": 5, "r²SCAN": 69, "PBEsol": 19}}, "VASP's_error_in_b_in_HSE06_percent": 2}}}, "about_the_shells": "No symmetry was imposed on the runs. The approximate point group has those of the crystal's operations that keep the nearby atoms within 0.07 Å (0.2 Å in a flexible network, if its bonds match), and the main spins and their couplings within 15%, in HSE06 or on a mesh if one was run. Spins and tensors are averaged over it, since the supercell and its k-point often have less symmetry than the defect. Where they split like nuclei by more than that, the group found is too low. A shell is the nuclei of one element that lie about as far from the defect's middle and whose principal values match within about 5% of the largest, by symmetry or by chance. Its values are their mean, and its place, neighbours and axis are those of one of them. Only the defect's own atoms, those with the most spin and the most strongly coupled are given, and none that lies nearly as close to the defect's image in the next cell. The values are for one frozen structure, whose spin can be gathered on fewer atoms than ESR finds. A real centre that hops or tunnels between like distortions shows their average, and one on another of the host's sites may differ.", "approximate_point_group": "C2v", "shells": [{"nucleus": "¹⁴N", "count": 1, "role": "the defect's own and the one with the most spin in HSE06", "place_Å": "-0.87 0.87 0.00", "neighbours": "3 Ge at 1.89 to 1.97 Å", "spin_on_each_atom": {"HSE06": 0.895, "DD-PBE0": 0.895, "r²SCAN": 0.87, "PBEsol": 0.768}, "spin_in_its_sphere_in_HSE06": {"s": 0.024, "p": 0.591}, "isotropic_a_MHz": {"HSE06": 35.7, "DD-PBE0": 35.5, "r²SCAN": 62.3, "PBEsol": 24.1}, "core's_part_of_a_in_HSE06_MHz": -43.7, "axial_b_MHz": {"HSE06": 42.7, "DD-PBE0": 42.7, "r²SCAN": 42.2, "PBEsol": 36.6}, "principal_values_in_HSE06_MHz": [121, -7.08, -6.82], "axis_of_b_in_HSE06": "0.71 0.71 0.00", "quadrupole_coupling_eQVzz/h_MHz": {"HSE06": 3.51, "DD-PBE0": 3.52, "r²SCAN": 3.27, "PBEsol": 2.35}, "η_in_HSE06": 0.13}, {"nucleus": "¹⁹F", "count": 1, "role": "the defect's own", "place_Å": "0.87 -0.87 0.00", "from_the_nearest_atom_with_the_most_spin_Å": 2.46, "neighbours": "3 Ge at 2.01 to 2.07 Å", "spin_on_each_atom": {"HSE06": -0.002, "DD-PBE0": -0.002, "r²SCAN": -0.003, "PBEsol": -0.001}, "spin_in_its_sphere_in_HSE06": {"p": -0.002}, "isotropic_a_MHz": {"HSE06": -32.9, "DD-PBE0": -32.9, "r²SCAN": -35.9, "PBEsol": -30.0}, "core's_part_of_a_in_HSE06_MHz": 2.5, "axial_b_MHz": {"HSE06": 3.36, "DD-PBE0": 3.38, "r²SCAN": 4.11, "PBEsol": 4.53}, "principal_values_in_HSE06_MHz": [-38.8, -33.7, -26.2], "axis_of_b_in_HSE06": "0.71 0.71 0.00"}, {"nucleus": "⁷³Ge", "count": 2, "place_Å": "-0.10 0.10 -1.54", "from_the_nearest_atom_with_the_most_spin_Å": 1.89, "neighbours": "4 O at 1.81 to 1.89 Å, 1 N at 1.89 Å and 1 F at 2.07 Å", "spin_on_each_atom": {"HSE06": -0.008, "DD-PBE0": -0.008, "r²SCAN": -0.009, "PBEsol": -0.006}, "spin_in_its_sphere_in_HSE06": {"s": -0.007, "p": -0.01, "d": 0.002}, "isotropic_a_MHz": {"HSE06": 22.8, "DD-PBE0": 22.6, "r²SCAN": 21.8, "PBEsol": 20.5}, "axial_b_MHz": {"HSE06": 0.49, "DD-PBE0": 0.48, "r²SCAN": 0.54, "PBEsol": 0.35}, "principal_values_in_HSE06_MHz": [23.7, 22.4, 22.2], "axis_of_b_in_HSE06": "-0.33 0.33 0.88", "quadrupole_coupling_eQVzz/h_MHz": {"HSE06": 44.6, "DD-PBE0": 44.6, "r²SCAN": 43.3, "PBEsol": 42.9}, "η_in_HSE06": 0.61}, {"nucleus": "¹⁷O", "count": 4, "place_Å": "-1.36 -1.31 -1.43", "from_the_nearest_atom_with_the_most_spin_Å": 2.65, "neighbours": "3 Ge at 1.89 to 1.90 Å", "spin_on_each_atom": {"HSE06": 0.02, "DD-PBE0": 0.02, "r²SCAN": 0.023, "PBEsol": 0.03}, "spin_in_its_sphere_in_HSE06": {"s": 0.001, "p": 0.016}, "isotropic_a_MHz": {"HSE06": -6.59, "DD-PBE0": -6.58, "r²SCAN": -7.21, "PBEsol": -4.79}, "core's_part_of_a_in_HSE06_MHz": 2.72, "axial_b_MHz": {"HSE06": -3.94, "DD-PBE0": -3.93, "r²SCAN": -4.51, "PBEsol": -5.32}, "principal_values_in_HSE06_MHz": [-14.5, -2.87, -2.43], "axis_of_b_in_HSE06": "-0.03 0.89 0.46", "quadrupole_coupling_eQVzz/h_MHz": {"HSE06": 7.91, "DD-PBE0": 7.9, "r²SCAN": 7.69, "PBEsol": 7.53}, "η_in_HSE06": 0.2}, {"nucleus": "⁷³Ge", "count": 1, "place_Å": "-2.26 2.26 0.00", "from_the_nearest_atom_with_the_most_spin_Å": 1.97, "neighbours": "5 O at 1.86 to 1.88 Å and 1 N at 1.97 Å", "spin_on_each_atom": {"HSE06": -0.007, "DD-PBE0": -0.007, "r²SCAN": -0.009, "PBEsol": -0.006}, "spin_in_its_sphere_in_HSE06": {"s": -0.004, "p": -0.009}, "isotropic_a_MHz": {"HSE06": 12.5, "DD-PBE0": 12.4, "r²SCAN": 12.0, "PBEsol": 11.6}, "axial_b_MHz": {"HSE06": 0.41, "DD-PBE0": 0.41, "r²SCAN": 0.47, "PBEsol": 0.3}, "principal_values_in_HSE06_MHz": [13.3, 12.1, 12.0], "axis_of_b_in_HSE06": "0.71 -0.71 0.00", "quadrupole_coupling_eQVzz/h_MHz": {"HSE06": -11.9, "DD-PBE0": -12.0, "r²SCAN": -11.8, "PBEsol": -12.3}, "η_in_HSE06": 0.54}, {"nucleus": "¹⁷O", "count": 4, "place_Å": "-3.09 1.38 1.45", "from_the_nearest_atom_with_the_most_spin_Å": 2.7, "neighbours": "3 Ge at 1.88 to 1.92 Å", "spin_on_each_atom": {"HSE06": 0.01, "DD-PBE0": 0.01, "r²SCAN": 0.013, "PBEsol": 0.02}, "spin_in_its_sphere_in_HSE06": {"p": 0.009}, "isotropic_a_MHz": {"HSE06": -1.45, "DD-PBE0": -1.43, "r²SCAN": -1.71, "PBEsol": -0.98}, "core's_part_of_a_in_HSE06_MHz": 1.5, "axial_b_MHz": {"HSE06": -2.35, "DD-PBE0": -2.34, "r²SCAN": -2.84, "PBEsol": -3.94}, "principal_values_in_HSE06_MHz": [-6.15, 1.06, 0.73], "axis_of_b_in_HSE06": "0.77 -0.43 -0.48", "quadrupole_coupling_eQVzz/h_MHz": {"HSE06": 7.7, "DD-PBE0": 7.69, "r²SCAN": 7.48, "PBEsol": 7.29}, "η_in_HSE06": 0.07}, {"nucleus": "¹⁷O", "count": 2, "place_Å": "-0.91 0.91 2.94", "from_the_nearest_atom_with_the_most_spin_Å": 2.94, "neighbours": "3 Ge at 1.81 to 1.91 Å", "spin_on_each_atom": {"HSE06": -0.003, "DD-PBE0": -0.003, "r²SCAN": -0.003, "PBEsol": -0.002}, "spin_in_its_sphere_in_HSE06": {"p": -0.002}, "isotropic_a_MHz": {"HSE06": 1.62, "DD-PBE0": 1.61, "r²SCAN": 1.79, "PBEsol": 1.34}, "core's_part_of_a_in_HSE06_MHz": -0.37, "axial_b_MHz": {"HSE06": -0.18, "DD-PBE0": -0.18, "r²SCAN": -0.18, "PBEsol": -0.08}, "principal_values_in_HSE06_MHz": [1.94, 1.66, 1.25], "axis_of_b_in_HSE06": "0.44 -0.44 0.78", "quadrupole_coupling_eQVzz/h_MHz": {"HSE06": 7.75, "DD-PBE0": 7.74, "r²SCAN": 7.56, "PBEsol": 7.5}, "η_in_HSE06": 0.09}, {"nucleus": "¹⁷O", "count": 2, "place_Å": "-3.57 -0.81 0.00", "from_the_nearest_atom_with_the_most_spin_Å": 3.18, "neighbours": "3 Ge at 1.88 to 1.91 Å", "spin_on_each_atom": {"HSE06": 0.003, "DD-PBE0": 0.003, "r²SCAN": 0.003, "PBEsol": 0.001}, "spin_in_its_sphere_in_HSE06": {"p": 0.002}, "isotropic_a_MHz": {"HSE06": 0.44, "DD-PBE0": 0.45, "r²SCAN": 0.52, "PBEsol": 0.64}, "core's_part_of_a_in_HSE06_MHz": 0.31, "axial_b_MHz": {"HSE06": -0.73, "DD-PBE0": -0.73, "r²SCAN": -0.74, "PBEsol": -0.44}, "principal_values_in_HSE06_MHz": [1.18, 1.15, -1.02], "axis_of_b_in_HSE06": "0.77 0.63 0.00", "quadrupole_coupling_eQVzz/h_MHz": {"HSE06": 7.92, "DD-PBE0": 7.9, "r²SCAN": 7.75, "PBEsol": 7.78}, "η_in_HSE06": 0.1}], "agreement_between_methods": {"about": "Each is against HSE06. The overlap is 1 − Σ|s − s′|/Σ(|s| + |s′|) over all atoms, and is 1 where their spins are the same. The counts and the mean are over the shells above that have a principal value of 5 MHz or more in HSE06, and the mean is of the changes' sizes, in the principal value whose axis lies nearest to that of HSE06's largest. DD-PBE0 has nearly HSE06's share of exact exchange in this host, so their agreement is little test.", "DD-PBE0": {"overlap_of_the_atoms'_spins": 1.0, "shells_with_the_same_sign_of_a": "6 of 6", "same_strongest_shell": true, "mean_change_in_the_largest_principal_value_percent": 0}, "r²SCAN": {"overlap_of_the_atoms'_spins": 0.97, "shells_with_the_same_sign_of_a": "6 of 6", "same_strongest_shell": true, "mean_change_in_the_largest_principal_value_percent": 11}, "PBEsol": {"overlap_of_the_atoms'_spins": 0.88, "shells_with_the_same_sign_of_a": "6 of 6", "same_strongest_shell": true, "mean_change_in_the_largest_principal_value_percent": 15}}, "host_crystal": {"space_group": "P4_2/mnm", "primitive_cell_Å": ["0.0000 0.0000 2.8701", "4.4116 0.0000 0.0000", "0.0000 4.4116 0.0000"], "supercell_matrix": [[3, 0, 2], [-3, 2, 0], [-3, 0, 2]], "nearest_image_Å": 12.3}, "run_times": ["a rough start in PBEsol or PBEsol+U, an HSE06 relaxation, and the couplings in HSE06 and then in the three other methods, in VASP (144 atoms): 6,965 s on 16 vCPUs (AMD EPYC)."]}